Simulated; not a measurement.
{"formula": "Sr3Ti2O7", "space_group": "I4/mmm", "property": "the gap in a hybrid that is tuned to an exact condition in this crystal", "method": {"name": "an optimally tuned hybrid, starting from the crystal as relaxed in r²SCAN", "program": "Our DFT code; Quantum ESPRESSO 7.5 and the patched development version 8.0dev_s227 for the tuning; Wannier90 4.0.3", "run_in": "an optimally tuned hybrid with spin–orbit coupling", "in_general": "It is a PBE-based variant of Wing et al.'s hybrid (arXiv:2012.03278). Exact exchange has a share 1/ε∞ at long range. At short range it is tuned until removing an electron from a valence Wannier function costs its level's depth. Elements beyond Ni bring spin–orbit coupling. On 16 simple solids' measured cells, ours missed measured gaps by 0.13 eV on average, 0.4 at worst, allowing for omitted zero-point motion. Quantum ESPRESSO gives the energies, Wannier90 the function, pydefect the images' term and our DFT code the bands. Our own scripts find the share and the function's level and spread, and take spin–orbit coupling and off-mesh edges from a simpler hybrid.", "caveats": ["With r²SCAN's permittivity in place of a hybrid's, this version's gaps lay 0.1 eV under the published method's on average in 16 solids, and 0.3 eV under at most."]}, "notes": ["The crystal as relaxed in r²SCAN was calculated, with no atom moved, in a hybrid based on PBE whose share of exact exchange changes smoothly with the distance between electrons, from one value to another, and is half-way at 1.3 Å. That distance, set by a range parameter of 0.2 per bohr, is held fixed. Quantum ESPRESSO and Wannier90 tuned the share, and our DFT code gave the bands.", "The share at short range was tuned on a Wannier function of the topmost isolated valence bands (21 per formula unit), the one whose mean level was highest in a first trial. Its centre is at O, and its spread is 1.29 Å²."], "values": {"band_gap_by_the_optimally_tuned_hybrid_in_eV": 3.92, "excess_of_the_least_direct_gap_over_the_band_gap_by_the_optimally_tuned_hybrid_in_eV": 0.26, "tuned_share_of_exact_exchange_at_short_range_in_%": 24, "spread_of_the_Wannier_function_that_it's_tuned_on_in_Å²": 1.29}, "structure": {"cell": {"a": 3.902, "c": 20.343}, "sites": [["Sr", "2a", 0, 0, 0], ["Sr", "4e", 0, 0, 0.1843], ["Ti", "4e", 0, 0, 0.4024], ["O", "2b", 0, 0, 0.5], ["O", "4e", 0, 0, 0.3064], ["O", "8g", 0, 0.5, 0.0961]], "relaxed_in": "r²SCAN", "starting_structure": "a measured one from the Crystallography Open Database"}, "notes_on_the_results": {"notes": ["At long range the share is 20.4%, the inverse of the electronic permittivity, which by perturbation theory in r²SCAN is 4.90, the mean of the principal values 4.77, 4.97 and 4.97.", "In exact theory, taking an electron out of the highest filled level costs just that level's depth. A solid's bands are too spread out to show whether a hybrid obeys this, so it is asked of the function. In a cell of 60 atoms, with 0.45 eV added for the hole's periodic images, taking the electron out cost 0.04 eV more than the depth at a share of 23%, and 0.16 eV less than the depth at a share of 28%. A straight line through those gives the tuned share, 24.0%. An error of a tenth in the images' term would move that by 1.1 points.", "Band gap in the tuned hybrid, with spin–orbit coupling: 3.92 eV, indirect, from the zone-boundary point k = (0.5, 0.5, 0) to Γ. The least direct gap is 4.18 eV, at Γ. Without the coupling the band gap is the same. Here k is in the reciprocal axes of the conventional cell."]}, "run_times": {"this_calculation": ["Our DFT code, r²SCAN DFPT permittivity and Born charges with their ground state (12 atoms, 100 k-points, further k-points of its own for the field's response): 11 s on 16 vCPUs (AMD EPYC).", "pydefect, image-charge correction: 2 s on 4 vCPUs (AMD EPYC).", "Our DFT code, PBE-based global hybrid single point with band energies (12 atoms, 64 k-points, bands at 4 k-points): 8.7 min on 16 vCPUs (AMD EPYC).", "Our DFT code, range-separated hybrid single point (12 atoms, 64 k-points): 11 min on 16 vCPUs (Intel Xeon).", "Our DFT code, r²SCAN+SOC single point with band energies (12 atoms, 49 k-points, with a search for the band edges over many further k-points): 9 s on 16 vCPUs (AMD EPYC).", "Our DFT code, PBE-based global hybrid+SOC single point (12 atoms, 64 k-points): 34 min on 16 vCPUs (Intel Xeon)."]}}